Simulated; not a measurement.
{"formula": "Ni7AlP2", "space_group": "I4/mmm", "property": "orbital make-up of the electronic states", "method": {"name": "r²SCAN, with Löwdin's projections of the states", "program": "our DFT code", "known_error": "In our tests on 61 crystals, our DFT code and VASP agreed within 0.05 eV on a centre and 1 point on a share nine times in ten, but another choice of orbitals often changes a share by 10 to 60% of itself, and typically moves a centre by 0.1 eV, or by 0.3 for an early metal's d and 0.7 for a metal's p."}, "notes": ["Our DFT code projects the states on free atoms' orbitals, made orthogonal by Löwdin's method, and our own script averages over energy, so counts and shares are approximate.", "A shell's centre is the mean energy of the middle 80% of its filled states, over all its element's atoms, and its marks are the means around their 10% and 90% points. Its count includes its share of the bonds, so a formally empty shell has one too.", "Energies are from the Fermi level, and states are counted down to −12 eV, or −17 for Al 3p and P 3p. A shell may have gaps between its marks, so its centre is a mean and needn't be a level. Weight in a distant band can pull a mark far out, and the centre too.", "Densities of states are of both spins, and are converged to about 5%, except beside narrow peaks and in dips. Those at the Fermi level are averaged over about 0.1 eV, so beside a steep edge they take in its tail.", "The rest of the states lies in shells that aren't named, such as most elements' outer s, or in no orbital, as between the atoms. Most metals' empty p shells aren't projected on, so their neighbours' counts and shares take in part of that weight."], "values": {"filled_shells": {"Ni 3d": {"electrons_per_atom": 8.9, "centre_eV": -2.36, "lower_mark_eV": -4.4, "upper_mark_eV": -1.0}, "Al 3p": {"electrons_per_atom": 2.5, "centre_eV": -4.15, "lower_mark_eV": -7.3, "upper_mark_eV": -1.7}, "P 3p": {"electrons_per_atom": 3.9, "centre_eV": -5.86, "lower_mark_eV": -7.6, "upper_mark_eV": -2.3}}, "states_at_the_fermi_level_per_eV_per_atom": 0.47, "mean_states_per_eV_per_atom_in_ranges_from_the_fermi_level": {"−1.5 to 0 eV": 1.12, "−0.3 to 0 eV": 0.38, "0 to 0.3 eV": 0.5, "0 to 1.5 eV": 0.44}, "shares_at_the_fermi_level_percent": {"Ni 3d": 74, "P 3p": 14, "Al 3p": 3, "the rest": 9}, "states_at_the_fermi_level_per_eV_per_atom_of_its_element": {"Ni 3d": 0.49, "Al 3p": 0.14, "P 3p": 0.34}}, "structure": {"cell": {"a": 3.6, "c": 17.542}, "sites": [["Ni", "2a", 0, 0, 0], ["Ni", "4d", 0, 0.5, 0.25], ["Ni", "8g", 0, 0.5, 0.1004], ["Al", "2b", 0, 0, 0.5], ["P", "4e", 0, 0, 0.1719]], "relaxed_in": "r²SCAN", "starting_structure": "a calculated one from the Alexandria database"}, "ground_state": {"method": "r²SCAN", "program": "our DFT code", "energy_above_hull_meV_per_atom": 9, "magnetic_order": "none"}, "notes_on_the_results": {"notes": ["Within 1.5 eV of the Fermi level the density of states, per eV and atom and averaged over about 0.1 eV, is highest (2.40) at −1.35 eV. Within 1.5 eV of the Fermi level it is lowest (0.37) at the upper end of that range."]}, "run_times": {"this_property": ["Our DFT code, r²SCAN single point with density of states (10 atoms, 10×10×10 k-mesh, 19×19×19 k-mesh for the density of states): 31 s on 16 vCPUs (AMD EPYC)."]}}